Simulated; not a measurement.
{"series": "The hops that limit the travel of guests with a vacancy of C in 4H-SiC, at the charge -1", "what_changes": "the guest", "about": "These values are gathered from the members' own records, and the series may have further members that aren't given here. A pair of members is compared in the methods that have both. The methods disagree on it if two put it in opposite orders, each by more than any stated margin, and it's otherwise too close to tell if one is within that margin. Signs are counted likewise. A percentage is null where the mean size is within the margin. Agreement between methods doesn't show that they're right.", "quantities": [{"quantity": "the migration volume, in Å³", "methods_and_checks": ["Plane-wave PAW DFT, from supercells' stresses, with each method on its own lattice. This kind missed its check against measurements. The main methods missed five measured migration volumes, all small, by 93% of their mean size on average. Only one was in a host with a gap, germanium, where r²SCAN has the right sign but over twice the size. No saddle's anisotropy was checked. A migration volume can depend on the supercell's size, mostly in oxides and Ge. In r²SCAN a larger supercell changed 13 of 77 migration volumes by over 10% and 0.5 Å³, with a median of 19% among those. Ten of them were among the 32 in oxides, and two among the five in Ge."], "members": [{"member": "B on a site of C paired with a vacancy of C", "note": "The atom that moves most is C.", "r²SCAN": 1.7, "HSE06": 1.5, "PBEsol": 1.4}, {"member": "N on a site of C paired with a vacancy of C", "note": "The atom that moves most is C.", "r²SCAN": 3.8, "HSE06": 3.8, "PBEsol": 3.7}], "agreement": {"margin": 0.7, "all methods": {"on_each_member's_sign": {"agree": 2, "disagree": 0}, "on_each_pair's_order": {"agree": 1, "disagree": 0}}, "HSE06 against r²SCAN": {"on_each_member's_sign": {"agree": 2, "disagree": 0}, "on_each_pair's_order": {"agree": 1, "disagree": 0}, "mean_difference": -0.1, "mean_absolute_difference_as_percent_of_the_mean_size": 3.6, "mean_absolute_difference_in_changes_between_members_as_percent_of_their_mean_size": 9.5}, "PBEsol against r²SCAN": {"on_each_member's_sign": {"agree": 2, "disagree": 0}, "on_each_pair's_order": {"agree": 1, "disagree": 0}, "mean_difference": -0.2, "mean_absolute_difference_as_percent_of_the_mean_size": 7.3, "mean_absolute_difference_in_changes_between_members_as_percent_of_their_mean_size": 9.5}}}]}